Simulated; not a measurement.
{"formula": "C12H6O4S2", "space_group": "P2_1/c", "property": "electric field gradients and quadrupole couplings", "method": {"name": "r²SCAN+rVV10", "program": "dft", "known_error": "In our tests on 74 crystals, 83 quadrupole couplings of various elements lay typically 10% from the measured ones, and within 25% four times in five, though small ones can be far off."}, "notes": ["The gradients are for atoms at rest. Vzz is the tensor's principal value of largest size. A coupling is the size of eQVzz/h, for the isotope's tabulated quadrupole moment Q (Stone, IAEA, INDC(NDS)-0833, 2021). A site's number counts its element's sites in the structure's order.", "Our tests had no ²H. Where water or a CH₃, NH₃ or NH₄ group turns, a measured coupling is an average, and can be far smaller.", "The remaining notes are on the crystal's structure and ground state.", "In a crystal of molecules, the gap in r²SCAN+rVV10 was typically 35 to 45% narrower than by G₀W₀ in our tests."], "caution": "Some of these results are doubtful; see the notes after them.", "structure": {"cell": {"a": 6.951, "b": 4.792, "c": 16.267, "beta": 110.62}, "sites": [["C", "4e", 0.0083, 0.087, 0.0369], ["C", "4e", 0.0399, 0.67, 0.835], ["C", "4e", 0.1266, 0.0765, 0.6476], ["C", "4e", 0.1547, 0.2137, 0.5757], ["C", "4e", 0.4125, 0.6887, 0.1626], ["C", "4e", 0.4394, 0.5579, 0.0954], ["H", "4e", 0.097, 0.6012, 0.7847], ["H", "4e", 0.4371, 0.1079, 0.4276], ["H", "4e", 0.5127, 0.646, 0.6982], ["O", "4e", 0.2555, 0.6313, 0.1939], ["O", "4e", 0.3127, 0.1514, 0.5472], ["S", "4e", 0.1652, 0.5731, 0.4076]], "relaxed_in": "r²SCAN+rVV10", "starting_structure": "a measured one from the Crystallography Open Database"}, "values": {"sites": {"C1": {"Vzz_1e21_V_per_m2": 1.56, "asymmetry": 0.42}, "C2": {"Vzz_1e21_V_per_m2": -1.65, "asymmetry": 0.85}, "C3": {"Vzz_1e21_V_per_m2": 2.77, "asymmetry": 0.89}, "C4": {"Vzz_1e21_V_per_m2": 2.83, "asymmetry": 0.64}, "C5": {"Vzz_1e21_V_per_m2": 3.37, "asymmetry": 0.79}, "C6": {"Vzz_1e21_V_per_m2": 3.37, "asymmetry": 0.9}, "H1": {"Vzz_1e21_V_per_m2": 2.92, "asymmetry": 0.09, "isotope": "2H", "quadrupole_coupling_size_MHz": 0.202, "highest_NQR_line_MHz": 0.156}, "H2": {"Vzz_1e21_V_per_m2": 2.87, "asymmetry": 0.14, "isotope": "2H", "quadrupole_coupling_size_MHz": 0.199, "highest_NQR_line_MHz": 0.156}, "H3": {"Vzz_1e21_V_per_m2": 2.89, "asymmetry": 0.13, "isotope": "2H", "quadrupole_coupling_size_MHz": 0.2, "highest_NQR_line_MHz": 0.157}, "O1": {"Vzz_1e21_V_per_m2": 16.8, "asymmetry": 0.8, "Vzz_axis": "at 33° to its shortest bond (to C)", "isotope": "17O", "quadrupole_coupling_size_MHz": 10.4, "highest_NQR_line_MHz": 2.84}, "O2": {"Vzz_1e21_V_per_m2": 16.7, "asymmetry": 0.76, "Vzz_axis": "at 33° to its shortest bond (to C)", "isotope": "17O", "quadrupole_coupling_size_MHz": 10.3, "highest_NQR_line_MHz": 2.84}, "S": {"Vzz_1e21_V_per_m2": 18.6, "asymmetry": 0.84, "isotope": "33S", "quadrupole_coupling_size_MHz": 31.2, "highest_NQR_line_MHz": 17.4}}}, "ground_state": {"method": "r²SCAN+rVV10", "program": "dft", "energy_above_hull_meV_per_atom": 411, "magnetic_order": "none"}, "notes_on_the_results": {"notes": ["By Löwdin's projections, O1's p orbital along the axis of Vzz holds 1.26 electrons, and the two across it 1.72 each on average; O2's p orbital along the axis of Vzz holds 1.26 electrons, and the two across it 1.71 each on average. These counts move charge from anions to cations, so they compare only between sites with like neighbours, and to about 0.03 electron. In our tests such counts followed large changes of a gradient, but not always those of about 10%.", "Where the asymmetry is near 1, Vzz's sign and axis say little.", "The remaining notes are on the crystal's structure and ground state.", "Its volume ends 6% smaller than in the measured structure from which it began. The calculation leaves out thermal and zero-point expansion."]}, "run_times": {"this_property": ["r²SCAN+rVV10 single point with electric field gradients (48 atoms, 80 k-points): 27 s on 16 vCPUs (Intel Xeon).", "r²SCAN+rVV10 single point (48 atoms, 80 k-points): 24 s on 16 vCPUs (AMD EPYC).", "Together these used 14 vCPU-minutes."]}}